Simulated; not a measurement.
{"formula": "Pd3Se", "space_group": "Cmcm", "property": "electric field gradients and quadrupole couplings", "method": {"name": "r²SCAN", "program": "dft", "known_error": "In our tests on 74 crystals, 83 quadrupole couplings of various elements lay typically 10% from the measured ones, and within 25% four times in five, though small ones can be far off."}, "notes": ["The gradients are for atoms at rest. Vzz is the tensor's principal value of largest size. A site's number counts its element's sites in the structure's order."], "caution": "Some of these results are doubtful; see the notes after them.", "values": {"sites": {"Pd1": {"Vzz_1e21_V_per_m2": null}, "Pd2": {"Vzz_1e21_V_per_m2": null}, "Se": {"Vzz_1e21_V_per_m2": 0.65, "asymmetry": 0.18, "Vzz_axis": "along a"}}}, "structure": {"cell": {"a": 3.399, "b": 10.099, "c": 7.45}, "sites": [["Pd", "4c", 0, 0.0463, 0.25], ["Pd", "8f", 0, 0.3681, 0.0577], ["Se", "4c", 0, 0.7328, 0.25]], "relaxed_in": "r²SCAN", "starting_structure": "a calculated one from the Alexandria database"}, "ground_state": {"method": "r²SCAN", "program": "dft", "energy_above_hull_meV_per_atom": 71, "magnetic_order": "none"}, "notes_on_the_results": {"notes": ["In 10²¹ V/m², Vzz comes out as +4.67 (asymmetry 0.93) at Pd1 and −1.95 (asymmetry 0.25) at Pd2. That isn't given as a value, since it's what is left of large parts that cancel, on which our codes have disagreed.", "At Se, a coarser mesh of k-points changes the gradient by 6%.", "By Löwdin's projections, Se's p orbital along the axis of Vzz holds 1.38 electrons, and the two across it 1.41 each on average. These counts move charge from anions to cations, so they compare only between sites with like neighbours, and to about 0.03 electron. In our tests an imbalance of under 0.2 electron followed the gradient poorly.", "Where the asymmetry is near 1, Vzz's sign and axis say little.", "The remaining notes are on the crystal's structure and ground state.", "Another structure of this formula, one built by analogy with a form of Pd₃S, in space group Cmcm too but with its atoms arranged differently, lies 51 meV per atom below the crystal."]}, "run_times": {"this_property": ["r²SCAN single point with electric field gradients, 2 runs (8 atoms): 17 s (1,500 k-points) and 25 s (3,072 k-points) on 16 vCPUs (AMD EPYC).", "r²SCAN single point (8 atoms, 750 k-points): 43 s on 4 vCPUs (AMD EPYC).", "Together these used 14 vCPU-minutes."]}}